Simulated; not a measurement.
{"material": "amorphous B₆₃Si₁₉Al₁₈ oxide", "family": "silicate glasses and oxynitrides", "design": {"base": "B", "second": "Si", "second_percent": 19, "third": "Al", "third_percent": 18, "fourth": null, "fourth_percent": 0, "nitrogen": 0}, "nominal_atomic_percent": {"Al": 6.94, "B": 24.28, "O": 61.46, "Si": 7.32}, "method": "The learned potential PET-MAD-S 1.6 cooled 6 melts of about 101 atoms (starting temperature 3200 to 3800 K) at 89 to 100 K/ps, with its pressure corrected to DFT's, to 45% of their starting temperature, and then to 300 K in a few ps. r²SCAN+rVV10 then relaxed each glass's atoms and volume at 0 K. Springs kept the hot anions from pairing. So fast a quench leaves more disorder than a real glass has, and the composition may really crystallise or unmix. VASP then calculated the cells in r²SCAN+rVV10 at one k-point, without spin. A cell counts as relaxed if no force is over 0.15 eV/Å. A learned potential proposes how the ions follow a strain or a field, and directions in which it slides are pinned. That can leave one cell's modulus a fifth too high. The moduli are Voigt's averages, an upper bound. Neighbours are counted within 1.32 times the cation's usual distance to its three nearest anions, and their means are over the cations. The mean bond length averages each kind of bond's median. The formation energy is from the elements' crystals and molecules, whose runs had their own cutoff and k-meshes, with no correction. The electrons' responses are plain r²SCAN's. The spectrum is of independent electrons on a finer mesh, with the empty bands raised by HSE06's shift. Tauc's line is fitted where α is 30,000 to 200,000 per cm, and no gap is given where it ends well below the cells' lowest transitions. The index is at 633 nm, from ε∞ in a finite field, with that spectrum's dispersion.", "check_against_measurements": {"summary": "Against measurements on dense films and bulk glasses of oxides and oxynitrides, this method's mean error, and its root-mean-square error in a change, were: density 1% low and 5% (45 cases); Young's modulus 18% low and 21% (29 cases); index 1% high and 3% (34 cases); dielectric constant κ 3% low and 37% (76 cases); Tauc gap 13% low and 23% (31 cases, and 1 with no value). Over amorphous materials of all sorts, they were 1% high and 2% for 50 bond lengths, and 1% high and 13% for 53 coordination numbers. No formation energy or thermal conductivity was compared.", "properties": {"density": {"bar": "met", "least_change_taken_as_resolved": "12%"}, "Young's modulus": {"bar": "missed, with an error in a change of 21% (23% among films), against a bar of 11% and 64% for predicting no change", "least_change_taken_as_resolved": "26%"}, "refractive index": {"bar": "missed, with an error in a change of 4.1% among films, against a bar of 3.5% and 19% for predicting no change", "least_change_taken_as_resolved": "7%"}, "dielectric constant κ": {"bar": "missed, with an error in a change of 37% (45% among films), against a bar of 15% and 90% for predicting no change", "least_change_taken_as_resolved": "57%"}, "Tauc gap": {"bar": "missed, with an error in a change of 23%, against a bar of 9% and 39% for predicting no change", "least_change_taken_as_resolved": "26%"}, "mean bond length": {"bar": "missed, with an error in a change of 2.7% among films, against a bar of 2% and 22% for predicting no change", "least_change_taken_as_resolved": "4%"}, "mean coordination number": {"bar": "missed, with an error in a change of 13% (15% among films), against a bar of 10% and 69% for predicting no change", "least_change_taken_as_resolved": "17%"}}}, "density_g_per_cm3": {"mean": 2.068, "standard_error": 0.016, "cells": 6}, "youngs_modulus_gpa": {"mean": 42.472, "standard_error": 2.693, "cells": 4}, "refractive_index": {"mean": 1.49, "standard_error": 0.006, "cells": 4}, "static_dielectric_constant": {"mean": 4.123, "standard_error": 0.128, "cells": 4}, "tauc_gap_ev": {"mean": 7.463, "standard_error": 0.046, "cells": 4}, "mean_coordination": {"mean": 3.41, "standard_error": 0.009, "cells": 6}, "mean_bond_length_angstrom": {"mean": 1.508, "standard_error": 0.004, "cells": 6}, "formation_energy_ev_per_atom": {"mean": -2.704, "standard_error": 0.004, "cells": 6}, "reuss_lower_bound_on_youngs_modulus_gpa": 33.567, "neighbours": {"Al": {"O": {"number": 4.19, "median_distance_angstrom": 1.754}}, "B": {"O": {"number": 3.014, "median_distance_angstrom": 1.367}}, "O": {"Al": {"number": 0.472, "median_distance_angstrom": 1.754}, "B": {"number": 1.196, "median_distance_angstrom": 1.367}, "Si": {"number": 0.472, "median_distance_angstrom": 1.621}}, "Si": {"O": {"number": 4.0, "median_distance_angstrom": 1.621}}}, "spectrum": {"note": "Near and below the gap it includes the defect states that so fast a quench leaves.", "photon_energy_ev": [6.5, 7.0, 7.5, 8.0, 8.5, 9.0, 9.5, 10.0, 10.5], "epsilon_2": [0.0, 0.005, 0.037, 0.122, 0.353, 0.751, 1.375, 1.707, 1.813]}, "notes_on_the_results": {"remarks": ["Cell 1 gave no elastic constants. They came out unstable, which this method's noise can cause.", "Cell 6 gave no elastic constants. They came out unstable, which this method's noise can cause.", "HSE06's highest filled and lowest empty levels at Γ, which may be a defect's, lie 6.99, 6.58, 6.85, 6.67 eV apart in the cells. It puts the six levels on each side of the gap 1.14 eV further apart, on average, than r²SCAN does.", "Tauc's line is fitted to the cells' mean r²SCAN spectrum of independent electrons, raised by that much, where α is 30,000 to 200,000 cm⁻¹. α first reaches 10,000 cm⁻¹ at 7.60 eV and 100,000 cm⁻¹ at 8.60 eV.", "The cells' own indices are 1.497, 1.496, 1.472, 1.492, and those cells' mean density is 2.081 g/cm³."]}, "run_times": ["melt and quench on the learned potential PET-MAD-S 1.6 (with VASP's single points, to correct its pressure), 6 runs (96 to 104 atoms): 7,959 to 12,277 s each on 4 vCPUs (AMD EPYC).", "r²SCAN+rVV10 relaxation in VASP, 6 runs (96 to 104 atoms): 219 to 1,748 s each on 16 vCPUs (AMD EPYC, Intel Xeon).", "r²SCAN response to a field in VASP, 4 runs (96 to 104 atoms): 715 to 1,468 s each on 16 vCPUs (AMD EPYC, Intel Xeon).", "r²SCAN response to a field in VASP (again, by damped steps, as the Born charges had missed their sum rule), 3 runs (96 to 104 atoms): 1,611 to 2,609 s each on 16 vCPUs (AMD EPYC).", "r²SCAN+rVV10 force constants in VASP, 4 runs (96 to 104 atoms): 628 to 853 s each on 16 vCPUs (AMD EPYC).", "r²SCAN+rVV10 elastic constants in VASP, with no result, 2 runs: 891 to 1,021 s each on 16 vCPUs (AMD EPYC).", "HSE06 levels in VASP, 4 runs (96 to 104 atoms): 135 to 267 s each on 16 vCPUs (AMD EPYC).", "r²SCAN optical spectrum in VASP, 4 runs (96 to 104 atoms): 331 to 729 s each on 16 vCPUs (AMD EPYC, Intel Xeon).", "r²SCAN+rVV10 elastic constants in VASP, 4 runs (96 to 104 atoms): 930 to 1,489 s each on 16 vCPUs (AMD EPYC, Intel Xeon)."]}